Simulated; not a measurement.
{"formula": "SiP2Se6", "space_group": "R3", "property": "spin–orbit splittings at the band edges", "method": {"name": "r²SCAN with spin–orbit coupling", "program": "dft", "known_error": "In our tests on 11 semiconductors with no atom heavier than tellurium, r²SCAN's split-off energies were typically 5% under the measured ones (in Carrier and Wei, arXiv:cond-mat/0403409), while its gaps are usually too narrow, and its spin splittings have had only one test against measurement (Sakano et al., arXiv:1205.3005)."}, "notes": ["The bands, and so the gap, were made self-consistent with spin–orbit coupling, with no atom moved.", "Coordinates of k are in the reciprocal axes of the conventional cell.", "The remaining notes are on the crystal's structure and ground state.", "The gap in r²SCAN+rVV10 is typically 20 to 30% too narrow, by our tests."], "values": {"r²SCAN_gap_without_the_coupling_eV": 1.31, "r²SCAN_gap_with_the_coupling_eV": 1.29, "valence_top_at": "near k = (0.67, −0.36, 0.36)", "conduction_bottom_at": "Γ", "valence_spin_splitting_meV": 42, "conduction_spin_splitting_meV": 0, "conduction_spin_splitting_coefficient_α_eV_Å": 0.12}, "structure": {"cell": {"a": 6.192, "c": 19.781}, "sites": [["Si", "3a", 0, 0, 0], ["P", "3a", 0, 0, 0.2768], ["P", "3a", 0, 0, 0.3874], ["Se", "9b", 0.0062, 0.3055, 0.0821], ["Se", "9b", 0.0055, 0.703, 0.9169]], "relaxed_in": "r²SCAN+rVV10", "starting_structure": "a calculated one from the Alexandria database"}, "ground_state": {"method": "r²SCAN+rVV10", "program": "dft", "energy_above_hull_meV_per_atom": 12, "magnetic_order": "none"}, "notes_on_the_results": {"notes": ["Without the coupling, neither edge is a threefold level that lies clear of the other bands, so no split-off energy is given.", "Spins at the valence edge: the band's two branches lie 42 meV apart. The edge is a valley away from the k-points at which time reversal makes them meet, so it has no linear coefficient. Of such points the band comes nearest to the edge at Γ, 51 meV lower, near which its branches part by 2αk, with α of 0.11 eV Å along [0 0 1] and next to nothing across it.", "Spins at the conduction edge: the band's two branches lie within 1 meV of each other. Near Γ they part by 2αk, with a linear coefficient α of 0.12 eV Å across [0 0 1] and 0.05 along it. The spins mix Rashba's pattern with a radial one. Their component along any one axis makes up at most 45% of their squared length, with each direction of k weighted by its splitting squared. Rashba's pattern makes up 44% of the spins' squared length, with the same weights."]}, "run_times": {"this_property": ["r²SCAN single point, 2 runs (9 atoms): 8 s (50 k-points) and 15 s (196 k-points) on 4 vCPUs (AMD EPYC).", "r²SCAN single point with band energies, 3 runs (9 atoms, 50 k-points): from 11 s (bands at 18 k-points) to 19 s (bands at 64 k-points) on 4 vCPUs (AMD EPYC), summing to 41 s.", "r²SCAN+SOC single point with band energies (9 atoms, 50 k-points, with a search for the band edges over many further k-points): 22 s on 16 vCPUs (AMD EPYC).", "Together these used 10 vCPU-minutes."]}}